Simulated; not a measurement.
{"formula": "ScSeI", "space_group": "Pmmn", "property": "orbital make-up of the electronic states", "method": {"name": "r²SCAN+rVV10, with Löwdin's projections of the states", "program": "our DFT code", "known_error": "In our tests on 61 crystals, our DFT code and VASP agreed within 0.05 eV on a centre and 1 point on a share nine times in ten, but another choice of orbitals often changes a share by 10 to 60% of itself, and typically moves a centre by 0.1 eV, or by 0.3 for an early metal's d and 0.7 for a metal's p."}, "notes": ["Our DFT code projects the states on free atoms' orbitals, made orthogonal by Löwdin's method, and our own script averages over energy, so counts and shares are approximate.", "A shell's centre is the mean energy of the middle 80% of its filled states, over all its element's atoms, and its marks are the means around their 10% and 90% points. Its count includes its share of the bonds, so a formally empty shell has one too.", "Energies are from the valence-band top, and states are counted down to −17 eV. A shell may have gaps between its marks, so its centre is a mean and needn't be a level. Weight in a distant band can pull a mark far out, and the centre too.", "The shares of the highest filled and the lowest empty state are means over any states that are degenerate with them. Those within 0.3 eV can differ, since a flatter band nearby can outweigh that state.", "The rest of the states lies in shells that aren't named, such as most elements' outer s, or in no orbital, as between the atoms. Most metals' empty p shells aren't projected on, so their neighbours' counts and shares take in part of that weight.", "The d shell of Sc is wide enough to take in part of the neighbours' states, so its weight in the filled states can be too high.", "These states are calculated without spin–orbit coupling, which would split I 5p and Se 4p.", "The remaining notes are on the crystal's structure and ground state.", "The gap in r²SCAN+rVV10 is typically 20 to 30% too narrow, by our tests.", "With spin–orbit coupling a gap in r²SCAN+rVV10 is usually too narrow, so it needn't be nearer the real one than the gap without."], "structure": {"origin_choice": 2, "cell": {"a": 3.962, "b": 5.349, "c": 8.718}, "sites": [["Sc", "2a", 0.25, 0.25, 0.1176], ["Se", "2b", 0.25, 0.75, 0.0927], ["I", "2b", 0.25, 0.75, 0.6427]], "relaxed_in": "r²SCAN+rVV10", "starting_structure": "a calculated one, made by putting other elements into a structure from the Materials Project or the Crystallography Open Database and relaxing it with the learned potential PET-OMat"}, "values": {"filled_shells": {"Sc 3d": {"electrons_per_atom": 1.6, "centre_eV": null, "lower_mark_eV": null, "upper_mark_eV": -1.1}, "Se 4p": {"electrons_per_atom": 4.7, "centre_eV": -2.3, "lower_mark_eV": -3.8, "upper_mark_eV": -0.8}, "I 5p": {"electrons_per_atom": 5.3, "centre_eV": -1.87, "lower_mark_eV": -3.2, "upper_mark_eV": -0.7}}, "shares_within_0.3_eV_of_the_valence_band_top_percent": {"I 5p": 53, "Se 4p": 41, "Sc 3d": 5, "the rest": 1}, "shares_within_0.3_eV_of_the_conduction_band_bottom_percent": {"Sc 3d": 84, "Se 4p": 6, "I 5p": 5, "the rest": 5}, "shares_of_the_highest_filled_state_percent": {"Se 4p": 51, "I 5p": 48, "Sc 3d": 1, "the rest": 1}, "shares_of_the_lowest_empty_state_percent": {"Sc 3d": 84, "Se 4p": 8, "I 5p": 4, "the rest": 4}}, "ground_state": {"method": "r²SCAN+rVV10", "program": "our DFT code", "energy_above_hull_meV_per_atom": 0, "magnetic_order": "none"}, "notes_on_the_results": {"notes": ["Part of Sc 3d lies far down, among the s bands, which pull its lower mark down to −8.0 eV, and can pull its centre too, which comes out at −2.36 eV, so neither is given as a value."]}, "run_times": {"this_property": ["Our DFT code, r²SCAN+rVV10 single point with density of states (6 atoms, 105 k-points, 1,078-point k-mesh for the density of states): 15 s on 16 vCPUs (Intel Xeon)."]}}